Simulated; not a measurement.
{"formula": "Cs4BaCa3F12", "space_group": "Im-3m", "property": "relaxed structure and formation energy", "method": {"name": "r²SCAN", "program": "dft", "known_error": "On oxides and halides in our tests, it missed measured formation enthalpies by 0.07 eV per atom and volumes by 1% on average. Its competing phases and elements may have used any of our builds. Put on one zero, their energies agreed within 0.13 meV per atom in nine of ten, but about one magnetic run in fifty ended in another state."}, "notes": ["A learned potential took the relaxation's first steps, and DFT finished it. No distortion of lower symmetry was looked for, except any that an order of spins or orbitals brings, so the crystal may be unstable against one.", "The hull is built from a list of measured and predicted phases of these elements, in the same method. Most of those were relaxed by a learned potential and then loosely by DFT, which in a few left the potential's cell as it was.", "A label such as F1 counts that element's sites, in the structure's order.", "The formation energy is relative to bcc Cs, bcc Ba, fcc Ca and F₂ molecules.", "Our list of phases has no other structure of this formula, so none was compared.", "The gap of a halide in r²SCAN is typically 25 to 35% too narrow, by our tests."], "caution": "Some of these results are doubtful; see the notes after them.", "structure": {"cell": {"a": 9.308}, "sites": [["Cs", "8c", 0.25, 0.25, 0.25], ["Ba", "2a", 0, 0, 0], ["Ca", "6b", 0, 0.5, 0.5], ["F", "12d", 0.25, 0, 0.5], ["F", "12e", 0.2668, 0, 0]], "relaxed_in": "r²SCAN", "before_relaxation": {"source": "a calculated one from the Alexandria database", "space_group": "Im-3m", "cell": {"a": 9.446}, "sites": [["Cs", "8c", 0.25, 0.25, 0.25], ["Ba", "2a", 0, 0, 0], ["Ca", "6b", 0, 0.5, 0.5], ["F", "12d", 0.25, 0, 0.5], ["F", "12e", 0.267, 0, 0]]}}, "values": {"formation_energy_eV_per_atom": -3.682, "energy_above_hull_meV_per_atom": 38, "cohesive_energy_eV_per_atom": 4.76, "band_gap_eV": 7.41, "density_g_per_cm3": 4.19, "volume_Å3_per_atom": 20.16, "magnetic_order": "none", "dimensions_of_bonding": 3, "is_polar": false, "nearest_neighbours_Å": {"Ca–F": 2.17, "Ba–F": 2.48, "Cs–F": 3.29}, "neighbours": {"Cs": "12 F at 3.29 Å [CsF₁₂ cuboctahedron]", "Ba": "6 F at 2.48 Å [BaF₆ octahedron]", "Ca": "6 F (2 at 2.17 and 4 at 2.33 Å) [CaF₆ octahedron]", "F1": "2 Ca at 2.33 Å (180° apart) and 4 Cs at 3.29 Å", "F2": "1 Ca at 2.17 Å, 1 Ba at 2.48 Å and 4 Cs at 3.29 Å"}, "lowest_mixture_of_other_formulas": [{"formula": "Cs3Ca2F7", "space_group": "I4/mmm", "share_of_atoms": 0.6, "formation_energy_eV_per_atom": -3.596, "structure_is_from": "OQMD"}, {"formula": "CsCaF3", "space_group": "Pm-3m", "share_of_atoms": 0.25, "formation_energy_eV_per_atom": -3.74, "structure_is_from": "the Materials Project"}, {"formula": "BaF2", "space_group": "Fm-3m", "share_of_atoms": 0.15, "formation_energy_eV_per_atom": -4.183, "structure_is_from": "the Materials Project"}], "energy_above_that_mixture_meV_per_atom": 38}, "notes_on_the_results": {"notes": ["Through its 6 F, Ba shares corners with 6 Ca. Through its 6 F, Ca shares corners with 2 Ba and 4 Ca (Ca–F–Ca 180°). That count leaves out Cs.", "No moments survive from a start with parallel spins.", "Whether the band gap is direct is left open, since the calculated cell is nearly 4 copies of a smaller one, whose bands it folds together."]}, "run_times": {"relaxation_and_ground_state": ["The learned potential PET-MAD, first guess at the structure, which DFT may not use (20 atoms): 10 s on 4 vCPUs (AMD EPYC).", "r²SCAN single point, 2 runs (20 atoms): 13 s (3×3×3 k-mesh, spin-polarised) and 14 s (5×5×5 k-mesh) on 4 vCPUs (Intel Xeon).", "r²SCAN relaxation (20 atoms, 3×3×3 k-mesh, 4 steps): 13 s on 4 vCPUs (Intel Xeon).", "r²SCAN single point with band energies, 2 runs (20 atoms, 3×3×3 k-mesh): 17 s (bands at 16 k-points) and 26 s (bands at 22 k-points) on 4 vCPUs (Intel Xeon).", "Together these used 6.2 vCPU-minutes."]}}